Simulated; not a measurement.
{"formula": "Li3CuZr2S6", "space_group": "C2/m", "property": "effective masses", "method": {"name": "r²SCAN without spin–orbit coupling or phonons, as the bare bands' conductivity masses, averaged over each edge's carriers at 300 K", "program": "The DFT code and BoltzTraP2 26.3.1"}, "notes": ["A carrier's mass is the harmonic mean over directions.", "The distance to the next band is the least at one k-point, among the states within 0.1 eV of the edge.", "Coordinates of k are in the reciprocal axes of the conventional cell.", "The remaining notes are on the crystal's structure and ground state.", "r²SCAN puts Cu's and Ag's filled d levels too high, so such a compound's gap is typically 0.6 to 1.1 eV too narrow, and can close."], "caution": "Some of these results are doubtful; see the notes after them.", "structure": {"cell": {"a": 6.359, "b": 10.993, "c": 6.435, "beta": 109.33}, "sites": [["Li", "2a", 0, 0, 0], ["Li", "4g", 0, 0.334, 0], ["Cu", "2d", 0, 0.5, 0.5], ["Zr", "4h", 0, 0.1671, 0.5], ["S", "4i", 0.2414, 0, 0.7436], ["S", "8j", 0.2499, 0.3309, 0.7409]], "relaxed_in": "r²SCAN", "starting_structure": "a calculated one from the Alexandria database"}, "values": {"electron_mass_mₑ": 0.78, "electron_masses_by_direction_mₑ": {"along b": 0.5, "at 4° from [101]": 0.65, "at 3° from [10−1]": 3.1}, "electron_density_of_states_mass_mₑ": 1.0, "effective_density_of_conduction_states_at_300_K_per_cm3": 2.7e+19, "conduction_bottom_at": "zone-boundary point k = (0, 1, 0)", "distance_to_the_next_conduction_band_eV": 0.47, "hole_mass_mₑ": 0.91, "hole_masses_by_direction_mₑ": {"at 14° from the normal to the bc plane": 0.74, "along b": 0.77, "at 14° from c": 1.5}, "hole_density_of_states_mass_mₑ": 0.85, "effective_density_of_valence_states_at_300_K_per_cm3": 2e+19, "valence_top_at": "zone-boundary point k = (0, 1, 0)", "distance_to_the_next_valence_band_eV": 0.25}, "ground_state": {"method": "r²SCAN", "program": "dft", "energy_above_hull_meV_per_atom": 59, "magnetic_order": "none"}, "notes_on_the_results": {"notes": ["The gap of these bands, 0.64 eV, is well under HSE06's with spin–orbit coupling, 1.39, so their edges may be other states than the real ones, or have other shapes."], "on_the_method": {"known_error": "These bands' gap is far from HSE06's, which our tests don't cover, and a light band's mass can then be off by a factor of two or more."}}, "run_times": {"this_property": ["r²SCAN single point with band energies, 5 runs (12 atoms, 96 k-points): from 13 s (bands at 261 k-points) to 23 s (bands at 320 k-points) on 16 vCPUs (Intel Xeon), summing to 77 s.", "BoltzTraP2, band interpolation and Boltzmann transport (12 atoms, 5 bands, 607 irreducible k-points): 7 s on 4 vCPUs (AMD EPYC).", "Together these used 21 vCPU-minutes."]}}